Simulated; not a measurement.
{"formula": "TlVO2F2", "space_group": "P2_1/m", "property": "relaxed structure and formation energy", "method": {"name": "r²SCAN", "program": "our DFT code", "known_error": "On oxides and halides in our tests, it missed measured formation enthalpies by 0.07 eV per atom and volumes by 1% on average. Its competing phases and elements may have used any of our builds. Put on one zero, their energies agreed within 0.13 meV per atom in nine of ten, but about one magnetic run in fifty ended in another state."}, "notes": ["A learned potential took the relaxation's first steps, and DFT finished it. No distortion of lower symmetry was looked for, except any that an order of spins or orbitals brings, so the crystal may be unstable against one.", "The values with spin–orbit coupling rest on a further run, with no atom moved. All the others leave it out. In our tests on six compounds, our DFT code and VASP differed by 0.01 eV per atom on average in the coupling's effect on the formation energy.", "The hull is built from a list of measured and predicted phases of these elements, in the same method. Most of those were relaxed by a learned potential and then loosely by DFT, which in a few left the potential's cell as it was.", "In our tests the cohesive energies of 22 transition metals missed by 0.4 eV per atom on average, and a compound carries its elements' errors in proportion.", "Without spin–orbit coupling, which lowers free atoms of Tl, Pb, Bi and Po, the cohesive energy is too high.", "A label such as O1 counts that element's sites, in the structure's order.", "The formation energy is relative to hcp Tl, bcc V, O₂ molecules and F₂ molecules.", "The gap in r²SCAN is typically 20 to 30% too narrow, by our tests."], "structure": {"cell": {"a": 7.017, "b": 3.536, "c": 8.048, "beta": 105.28}, "sites": [["Tl", "2e", 0.1225, 0.25, 0.2631], ["V", "2e", 0.3681, 0.25, 0.8278], ["O", "2e", 0.2157, 0.25, 0.642], ["O", "2e", 0.588, 0.25, 0.1139], ["F", "2e", 0.1695, 0.25, 0.9475], ["F", "2e", 0.6006, 0.25, 0.7574]], "relaxed_in": "r²SCAN", "before_relaxation": {"source": "a calculated one, made by putting other elements into a structure from the Materials Project or the Crystallography Open Database and relaxing it with the learned potential PET-OMat", "space_group": "P2_1/m", "cell": {"a": 7.061, "b": 3.638, "c": 8.278, "beta": 108.06}, "sites": [["Tl", "2e", 0.1291, 0.25, 0.2664], ["V", "2e", 0.367, 0.25, 0.8321], ["O", "2e", 0.2053, 0.25, 0.6416], ["O", "2e", 0.5882, 0.25, 0.1114], ["F", "2e", 0.1657, 0.25, 0.9435], ["F", "2e", 0.5966, 0.25, 0.7591]]}}, "values": {"formation_energy_eV_per_atom": -2.449, "energy_above_hull_meV_per_atom": 19, "cohesive_energy_eV_per_atom": 4.81, "band_gap_eV": 1.96, "gap_is_direct": false, "least_direct_gap_eV": 2.41, "density_g_per_cm3": 5.61, "volume_Å3_per_atom": 16.05, "magnetic_order": "none", "formation_energy_with_spin_orbit_eV_per_atom": -2.416, "band_gap_with_spin_orbit_eV": 1.96, "least_direct_gap_with_spin_orbit_eV": 2.41, "dimensions_of_bonding": 3, "is_polar": false, "nearest_neighbours_Å": {"V–O": 1.59, "V–F": 1.86, "Tl–F": 2.65}, "neighbours": {"Tl": "5 F (1 at 2.65, 2 at 2.66 and 2 at 2.89 Å) and 1 O at 2.95 Å [2 more O at 3.21 Å]", "V": "4 O (1 at 1.59, 2 at 1.83 and 1 at 2.41 Å) and 2 F at 1.86 and 1.89 Å [VO₄F₂ octahedron, uneven bonds, angles 75 to 105°]", "O1": "1 V at 1.59 Å and 1 Tl at 2.95 Å (V–O–Tl 152°)", "O2": "3 V (2 at 1.83 and 1 at 2.41 Å, the nearest two 149° apart)", "F1": "1 V at 1.89 Å and 3 Tl (1 at 2.65 and 2 at 2.89 Å)", "F2": "1 V at 1.86 Å and 2 Tl at 2.66 Å"}, "shortest_distances_of_other_pairs_Å": {"V–V": 3.4, "Tl–Tl": 3.54, "Tl–V": 3.77}, "lowest_mixture_of_other_formulas": [{"formula": "TlVOF4", "space_group": "P2_1/c", "share_of_atoms": 0.424, "formation_energy_eV_per_atom": -2.715, "structure_is_by_analogy": true}, {"formula": "Tl3V5O14", "space_group": "P31m", "share_of_atoms": 0.333, "formation_energy_eV_per_atom": -2.242, "structure_is_from": "the Materials Project"}, {"formula": "Tl2VO2F3", "space_group": "P2_1", "share_of_atoms": 0.242, "formation_energy_eV_per_atom": -2.344, "structure_is_by_analogy": true}], "energy_above_that_mixture_meV_per_atom": 19}, "notes_on_the_results": {"notes": ["Through its 1 O and 5 F, Tl shares edges with 4 Tl, and corners with 6 V. Through its 4 O and 2 F, V shares edges with 2 V, and corners with 6 Tl and 2 V (V–O–V 149°).", "Another structure of this formula, one built by analogy with a form of LiVO₂F₂, in space group P2_1/c, lies 13 meV per atom below the crystal. That structure has a formation energy of −2.462 eV per atom and 15.7 Å³ per atom, and is listed with 24 atoms in its primitive cell. On its own mesh of k-points, that structure's gap is 1.8 eV in r²SCAN.", "No moments survive from a start with parallel spins.", "The band gap is indirect, from a point near k = (0.49, 0.48, −0.43) to the zone-boundary point k = (0.5, 0, 0). The least direct gap lies at the zone-boundary point k = (0.5, 0, −0.5). Here k is in the reciprocal axes of the conventional cell."]}, "run_times": {"relaxation_and_ground_state": ["Our DFT code, r²SCAN single point, 2 runs (12 atoms): 7 s (36 k-points) and 11 s (48 k-points, spin-polarised) on 4 vCPUs (AMD EPYC).", "Our DFT code, r²SCAN relaxation (12 atoms, 48 k-points, 9 steps): 16 s on 4 vCPUs (AMD EPYC).", "Our DFT code, r²SCAN relaxation (12 atoms, 210 k-points, 2 steps): 8 s on 16 vCPUs (AMD EPYC).", "Our DFT code, r²SCAN single point with band energies (12 atoms, 48 k-points, bands at 118 k-points): 7 s on 16 vCPUs (AMD EPYC).", "Our DFT code, r²SCAN single point with band energies (12 atoms, 48 k-points, bands at 45 k-points): 10 s on 4 vCPUs (AMD EPYC).", "Our DFT code, r²SCAN+SOC single point with band energies (12 atoms, 36 k-points, bands at 14 k-points): 7 s on 16 vCPUs (AMD EPYC).", "Together these used 8.8 vCPU-minutes."]}}